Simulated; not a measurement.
{"formula": "CuAu2GeSe4", "space_group": "I-4", "property": "orbital make-up of the electronic states", "method": {"name": "r²SCAN, with Löwdin's projections of the states", "program": "our DFT code", "known_error": "In our tests on 61 crystals, our DFT code and VASP agreed within 0.05 eV on a centre and 1 point on a share nine times in ten, but another choice of orbitals often changes a share by 10 to 60% of itself, and typically moves a centre by 0.1 eV, or by 0.3 for an early metal's d and 0.7 for a metal's p."}, "notes": ["Our DFT code projects the states on free atoms' orbitals, made orthogonal by Löwdin's method, and our own script averages over energy, so counts and shares are approximate.", "A shell's centre is the mean energy of the middle 80% of its filled states, over all its element's atoms, and its marks are the means around their 10% and 90% points. Its count includes its share of the bonds, so a formally empty shell has one too.", "Energies are from the Fermi level, and states are counted down to −12 eV, or −17 for Ge 4s, Ge 4p and Se 4p. A shell may have gaps between its marks, so its centre is a mean and needn't be a level. Weight in a distant band can pull a mark far out, and the centre too.", "Densities of states are of both spins, and are converged to about 5%, except beside narrow peaks and in dips. Those at the Fermi level are averaged over about 0.1 eV, so beside a steep edge they take in its tail.", "The rest of the states lies in shells that aren't named, such as most elements' outer s, or in no orbital, as between the atoms. Most metals' empty p shells aren't projected on, so their neighbours' counts and shares take in part of that weight.", "These states are calculated without spin–orbit coupling, which would split Au 5d and Se 4p."], "structure": {"cell": {"a": 5.829, "c": 11.142}, "sites": [["Cu", "2a", 0, 0, 0], ["Au", "2b", 0, 0, 0.5], ["Au", "2c", 0, 0.5, 0.25], ["Ge", "2d", 0, 0.5, 0.75], ["Se", "8g", 0.2239, 0.2486, 0.8768]], "relaxed_in": "r²SCAN", "starting_structure": "a calculated one from the Alexandria database"}, "values": {"filled_shells": {"Cu 3d": {"electrons_per_atom": 9.7, "centre_eV": -2.28, "lower_mark_eV": -3.9, "upper_mark_eV": -1.0}, "Au 5d": {"electrons_per_atom": 9.6, "centre_eV": -3.58, "lower_mark_eV": -5.1, "upper_mark_eV": -1.4}, "Ge 4s": {"electrons_per_atom": 1.4, "centre_eV": -9.67, "lower_mark_eV": -14.7, "upper_mark_eV": -4.8}, "Ge 4p": {"electrons_per_atom": 2.2, "centre_eV": null, "lower_mark_eV": null, "upper_mark_eV": -1.6}, "Se 4p": {"electrons_per_atom": 4.5, "centre_eV": -3.64, "lower_mark_eV": -6.0, "upper_mark_eV": -0.6}}, "states_at_the_fermi_level_per_eV_per_atom": 0.62, "mean_states_per_eV_per_atom_in_ranges_from_the_fermi_level": {"−1.5 to 0 eV": 0.72, "−0.3 to 0 eV": 0.68, "0 to 0.3 eV": 0.35, "0 to 1.5 eV": 0.15}, "shares_at_the_fermi_level_percent": {"Se 4p": 60, "Au 5d": 22, "Cu 3d": 13, "Ge 4p": 1, "the rest": 4}, "states_at_the_fermi_level_per_eV_per_atom_of_its_element": {"Cu 3d": 0.63, "Au 5d": 0.54, "Ge 4s": 0.014, "Ge 4p": 0.062, "Se 4p": 0.75}}, "ground_state": {"method": "r²SCAN", "program": "our DFT code", "energy_above_hull_meV_per_atom": 103, "magnetic_order": "none"}, "notes_on_the_results": {"notes": ["Part of Ge 4p lies far down, among the s bands, which pull its lower mark down to −13.8 eV, and can pull its centre too, which comes out at −5.77 eV, so neither is given as a value.", "Within 1.5 eV of the Fermi level the density of states, per eV and atom and averaged over about 0.1 eV, is highest (1.01) at −1.10 eV. It stays above half of that from −2.73 to −0.33 eV, which reaches beyond those 1.5 eV. Within 1.5 eV of the Fermi level it is lowest (0.002) at +0.65 eV."]}, "run_times": {"this_property": ["Our DFT code, r²SCAN single point with density of states (8 atoms, 7×7×7 k-mesh, 13×13×13 k-mesh for the density of states): 41 s on 16 vCPUs (AMD EPYC)."]}}